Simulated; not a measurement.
{"subject": "A step of wet etching: the Si–Si bond of Si(SiH₃)₂(OH)–SiH₃, attacked in water by H₂O₂ with F⁻, as an oxidant, with 3 further water molecules", "context": "The cluster is a free molecule that stands for one site of silicon, with no lattice to hold it. The etchant is met in buffered HF with H₂O₂. Clusters and etchants are crossed systematically, so this needn't be a workable etch, and one step's rate isn't a film's etch rate.", "cluster_smiles": "O[Si:1]([SiH3])([SiH3])[SiH3:2]", "etchant_smiles": "[OH:3][OH:4].[F-]", "numbered_atoms": "1 is the centre, 2 leaves it, and 3 or an atom like it attacks, and parts from 4. Protons on N, O, S and halogens are free to move, so the names are of the starting forms.", "total_charge": -1, "method": {"search": "A learned potential (OrbMol-v2), with a correction for the solvent that we fitted to DFT, searched at random for the complexes, intermediates and saddles, with protons passing directly or by way of the other molecules. It kept only paths on which the named etchant breaks the named bond, though a water may bind the centre too, and which leave the cluster's other bonds whole. So an attack by another of the molecules, on another bond or on a capping group may be faster. Most of that search ran on a quicker network that we taught to copy the potential, which then refined the lowest. All structures are closed shells, so no path by way of radicals, or of the solid's own electrons and holes, was searched.", "structures_and_vibrations": "B3LYP-D4 in PySCF, in a C-PCM continuum of water with SMD's radii (but at least 2 Å for metals), then converged the lowest candidates, followed each saddle downhill to both its ends by relaxations in short steps, and gave the vibrations, by differences of its forces. Its basis is def2-SVP on H to F, and def2-TZVP on heavier atoms without the main groups' f functions, with diffuse functions on N, chalcogens and halogens. Every structure, vibration and energy here is from DFT or beyond. ", "energies": "Final energies are single points by PySCF, in the def2-TZVPD basis with density fitting, in SMD's continuum of water at 25 °C, with SMD18's radii for Br and I and at least 2 Å for each metal. Elements past Kr have def2's scalar-relativistic core potentials, and there is no other relativity, no spin–orbit coupling and no counterpoise correction. The second continuum is C-PCM, with 1.2 times the van der Waals radii (1.32 Å for H, and at least 2.4 Å for metals) and no surface tensions. The values in a vacuum are on the same structures. There most ions with two or more negative charges don't bind their last electrons, which only the basis holds in. CCSD(T) is a composite estimate of its basis limit in a vacuum, with ωB97M-V's solvation energy added: Hartree–Fock in quadruple zeta, MP2's correlation extrapolated from triple and quadruple zeta (both by PySCF), and Psi4's DLPNO-CCSD(T) less its local MP2 in triple zeta, with its normal cut-offs, but for a tight one on pairs and looser ones on triples. The bases are jun-cc-pV(n+d)Z for H, B to F and Al to Cl, cc-pwCVnZ for the d block, and aug-cc-pwCVnZ less its highest diffuse shell for the heavier p block, with core potentials from Cu on. The d block's outer cores and the heavier p block's d shells are correlated, and other cores are frozen. On 14 small reactions of ours, the local approximation was 0.014 eV (0.6% of their mean size) from canonical CCSD(T) on average, and at most 0.04 eV (3%), and bound every complex a little too weakly.", "charges_and_bond_orders": "Charges, Wiberg's bond orders (both in intrinsic atomic orbitals) and frontier levels are ωB97M-V's in SMD. Atoms are numbered by their lines in that point's own structure, and angles are in degrees.", "free_energies": "A free energy adds to each method's energy the zero-point and thermal terms of a rigid rotor and harmonic oscillator, with Grimme's free-rotor entropy for soft modes, at 1 mol/L. Each state is the lowest arrangement that was found for it, with no symmetry number or entropy of conformers, so values are for one bond. Changes of conformer and of hydrogen bonds, the moves of protons away from an intermediate's centre or within the reactants' and products' complexes, and a metal's uptake of water are all taken to be fast.", "barriers_and_rates": "The barrier is the largest rise in free energy along the path, from the separate reactants, their complex, or any intermediate that is reached before that rise's top. B3LYP-D4, with estimated thermal terms, judges which minima off the path are so reached. But where such a minimum seemed deep enough to raise the barrier, and its way in lay within about 30 kJ/mol of that top, ωB97M-V at 25 °C settles it for all methods. Every method's barrier is along the path that is lowest by ωB97M-V, which needn't be its own lowest. Rates are Eyring's, with no tunnelling or recrossing. The continuum is that of pure water at 25 °C at every temperature, which is a rough stand-in for a hot or concentrated bath, and its own entropy is counted in the energy. Bringing molecules together costs a gas's entropy here, so a barrier from the separate reactants probably grows too fast with temperature, by roughly 15 kJ/mol in 100 K, and these rates give no reliable activation energy."}, "known_errors": "These calculations missed their check against measurements, in every method. On 31 measured rates of molecules in water, ωB97M-V's barriers are 13 kJ/mol (17%) off on average, which is over a hundredfold in rate. It orders 49 of 53 clearly different pairs of molecules' rates rightly, but its differences are about as far off as the measured ones are large. Against 19 etch rates of Si, Ge and their compounds, each taken as one site's barrier, it's 27 kJ/mol (30%) off, and orders only 16 of 21 clear pairs rightly, so it doesn't predict selectivities. Its 22 activation energies are 30 kJ/mol (51%) too low on average. No molecule tested an oxidation, fluoride's attack on Si, or any bond of Si or Ge but Si–O, and nothing tested HfO₂, ZrO₂, a low-k film or any III–V compound but AlN. For Si–Si and Si–H bonds, ωB97M-V's barriers are 4 kJ/mol (5%) off on average against five etch rates of silicon, in baths with no oxidant. In our oxidations by peroxides, ωB97M-V is on average 14 kJ/mol (about 12% of the barrier) above CCSD(T) at 100 highest saddles whose O–O is over 1.7 Å, by up to 49, but on average level with it at 292 shorter ones. So a barrier with a long O–O is probably too high, and its choice between two mechanisms with unlike O–O lengths is unreliable. The products' complex is the lowest oxidised form that was found, which may lie further steps beyond the last saddle. In our own tests, three new searches in place of the one, with an earlier and less thorough way of following them up, moved 102 barriers by 4 kJ/mol (6%) on average, 13 of them by over 10, and by at most 26. Converging and vibrating the structures again in a triple-zeta basis on every atom moved 21 smaller cases' barriers by 1.2 kJ/mol (1.4%) on average, and by at most 4. The forces leave out the grid's response. Adding it, on a finer grid, moved 34 structures' free energies by 0.3 kJ/mol on average (0.4% of a typical barrier), and by at most 3.", "separate_reactants": {"about": "The zero of every level is the cluster alone at 1 mol/L, and the etchant together with its waters at 1 mol/L, each in the continuum. That leaves out the coming together of F⁻ and H₂O₂ from a dilute bath, whose free energy is −6 kJ/mol by ωB97M-V at 1 mol/L, from three waters round each. The etchant's waters are arranged as in a further search, for forms with fewer hydrogen bonds, whose softer vibrations lower the free energy. ", "cluster": {"centre": "Si2", "centre's_charge": 0.52, "centre's_neighbours": [{"atoms": "Si2–Si5", "group": "SiH₃, which leaves", "length_ang": 2.355, "bond_order": 0.95, "charge": 0.36}, {"atoms": "Si2–O1", "group": "OH", "length_ang": 1.682, "bond_order": 0.74, "charge": -0.9, "hydrogen_bonds_accepted": 0, "angle_from_the_leaving_atom": 111}, {"atoms": "Si2–Si3", "group": "SiH₃", "length_ang": 2.348, "bond_order": 0.97, "charge": 0.39, "angle_from_the_leaving_atom": 110}, {"atoms": "Si2–Si4", "group": "SiH₃", "length_ang": 2.355, "bond_order": 0.95, "charge": 0.36, "angle_from_the_leaving_atom": 109}], "highest_filled_eV": -9.275, "lowest_empty_eV": 0.667}, "etchant_with_its_waters": {"molecules": "H₂O₂ + F⁻ + 3 H₂O", "highest_filled_eV": -10.671, "imaginary_modes_counted_as_real_per_cm": ["10i"]}}, "mechanism": "oxidation in several steps", "lowest_path_found": [{"point": "the reactants' complex", "molecules": "Si₄H₁₀O + H₂O₂ + F⁻ + 3 H₂O", "free_energy_at_25_C_kJ_per_mol": {"ωB97M-V": 23.0, "PBE0-D3(BJ)": 19.3, "r²SCAN-D4": 15.0, "LC-ωPBE-D3(BJ)": 26.6, "ωB97M-V in C-PCM": 22.6}, "energy_without_thermal_terms_by_ωB97M-V_kJ_per_mol": -56.0, "centre": "Si2", "centre's_charge": 0.5, "centre's_neighbours": [{"atoms": "Si2–Si5", "group": "SiH₃, which leaves", "length_ang": 2.355, "bond_order": 0.95, "charge": 0.35}, {"atoms": "Si2–O1", "group": "OH", "length_ang": 1.672, "bond_order": 0.75, "charge": -0.89, "hydrogen_bonds_accepted": 1, "angle_from_the_leaving_atom": 113}, {"atoms": "Si2–Si3", "group": "SiH₃", "length_ang": 2.349, "bond_order": 0.97, "charge": 0.38, "angle_from_the_leaving_atom": 109}, {"atoms": "Si2–Si4", "group": "SiH₃", "length_ang": 2.355, "bond_order": 0.95, "charge": 0.36, "angle_from_the_leaving_atom": 108}]}, {"point": "saddle 1", "what": "Between the two ends of its descents, Si5–O6 forms and H22 moves from O6 to O11.", "unstable_mode_per_cm": "293i", "that_mode_mostly_changes": ["O6–H22", "O11–H22"], "free_energy_at_25_C_kJ_per_mol": {"ωB97M-V": 84.3, "PBE0-D3(BJ)": 73.0, "r²SCAN-D4": 63.8, "LC-ωPBE-D3(BJ)": 87.6, "ωB97M-V in C-PCM": 73.0}, "energy_without_thermal_terms_by_ωB97M-V_kJ_per_mol": 2.8, "centre": "Si2", "centre's_charge": 0.47, "centre's_neighbours": [{"atoms": "Si2–Si5", "group": "SiH₃(O), which leaves", "length_ang": 2.344, "bond_order": 0.93, "charge": 0.47}, {"atoms": "Si2–O1", "group": "OH", "length_ang": 1.686, "bond_order": 0.72, "charge": -0.89, "hydrogen_bonds_accepted": 1, "angle_from_the_leaving_atom": 119}, {"atoms": "Si2–Si3", "group": "SiH₃", "length_ang": 2.35, "bond_order": 0.97, "charge": 0.37, "angle_from_the_leaving_atom": 107}, {"atoms": "Si2–Si4", "group": "SiH₃", "length_ang": 2.354, "bond_order": 0.96, "charge": 0.35, "angle_from_the_leaving_atom": 108}], "other_changing_bonds": [{"atoms": "Si5–O6", "length_ang": 2.068, "bond_order": 0.26}, {"atoms": "O6–H22", "length_ang": 1.325, "bond_order": 0.33}, {"atoms": "O11–H22", "length_ang": 1.12, "bond_order": 0.52}]}, {"point": "intermediate 1", "what": "an intermediate with the bond whole", "molecules": "Si₄H₁₁O₃⁻ + F⁻ + H₃O⁺ + 2 H₂O", "free_energy_at_25_C_kJ_per_mol": {"ωB97M-V": 80.8, "PBE0-D3(BJ)": 70.8, "r²SCAN-D4": 61.7, "LC-ωPBE-D3(BJ)": 86.4, "ωB97M-V in C-PCM": 70.7}, "energy_without_thermal_terms_by_ωB97M-V_kJ_per_mol": -3.1, "centre": "Si2", "centre's_charge": 0.45, "centre's_neighbours": [{"atoms": "Si2–Si5", "group": "SiH₃(O), which leaves", "length_ang": 2.342, "bond_order": 0.92, "charge": 0.51}, {"atoms": "Si2–O1", "group": "OH", "length_ang": 1.692, "bond_order": 0.7, "charge": -0.89, "hydrogen_bonds_accepted": 1, "angle_from_the_leaving_atom": 120}, {"atoms": "Si2–Si3", "group": "SiH₃", "length_ang": 2.35, "bond_order": 0.97, "charge": 0.36, "angle_from_the_leaving_atom": 107}, {"atoms": "Si2–Si4", "group": "SiH₃", "length_ang": 2.355, "bond_order": 0.96, "charge": 0.35, "angle_from_the_leaving_atom": 109}]}, {"point": "saddle 2", "what": "Between the two ends of its descents, Si2–O7 forms, Si2–Si5 breaks, O6–O7 breaks and H22 moves from F8 to O6.", "unstable_mode_per_cm": "367i", "that_mode_mostly_changes": ["O6–O7", "O6–H22", "Si2–O7", "F8–H22"], "free_energy_at_25_C_kJ_per_mol": {"ωB97M-V": 94.9, "PBE0-D3(BJ)": 85.7, "r²SCAN-D4": 58.6, "LC-ωPBE-D3(BJ)": 118.4, "ωB97M-V in C-PCM": 79.4}, "energy_without_thermal_terms_by_ωB97M-V_kJ_per_mol": 23.9, "centre": "Si2", "centre's_charge": 0.46, "centre's_neighbours": [{"atoms": "Si2–Si5", "group": "SiH₃(O), which leaves", "length_ang": 2.412, "bond_order": 0.76, "charge": 0.61}, {"atoms": "Si2–O1", "group": "OH", "length_ang": 1.693, "bond_order": 0.7, "charge": -0.89, "hydrogen_bonds_accepted": 1, "angle_from_the_leaving_atom": 125}, {"atoms": "Si2–Si3", "group": "SiH₃", "length_ang": 2.354, "bond_order": 0.96, "charge": 0.36, "angle_from_the_leaving_atom": 105}, {"atoms": "Si2–Si4", "group": "SiH₃", "length_ang": 2.358, "bond_order": 0.95, "charge": 0.34, "angle_from_the_leaving_atom": 106}, {"atoms": "Si2–O7", "group": "O(O)(Si)", "length_ang": 2.592, "bond_order": 0.14, "charge": -0.6, "hydrogen_bonds_accepted": 1, "angle_from_the_leaving_atom": 42}], "other_changing_bonds": [{"atoms": "O6–O7", "length_ang": 1.574, "bond_order": 0.84}, {"atoms": "O6–H22", "length_ang": 1.291, "bond_order": 0.34}, {"atoms": "F8–H22", "length_ang": 1.076, "bond_order": 0.48}]}, {"point": "the products' complex", "molecules": "Si₄H₁₀O₂ + F⁻ + 4 H₂O", "free_energy_at_25_C_kJ_per_mol": {"ωB97M-V": -485.7, "PBE0-D3(BJ)": -462.1, "r²SCAN-D4": -480.2, "LC-ωPBE-D3(BJ)": -470.9, "ωB97M-V in C-PCM": -493.4}, "energy_without_thermal_terms_by_ωB97M-V_kJ_per_mol": -572.3, "centre": "Si2", "centre's_charge": 1.04, "centre's_neighbours": [{"atoms": "Si2–Si5", "group": "SiH₃(O), which leaves", "length_ang": 3.139, "bond_order": 0, "charge": 1.02}, {"atoms": "Si2–O1", "group": "OH", "length_ang": 1.648, "bond_order": 0.79, "charge": -0.91, "hydrogen_bonds_accepted": 1}, {"atoms": "Si2–Si3", "group": "SiH₃", "length_ang": 2.353, "bond_order": 0.93, "charge": 0.34}, {"atoms": "Si2–Si4", "group": "SiH₃", "length_ang": 2.355, "bond_order": 0.94, "charge": 0.33}, {"atoms": "Si2–O7", "group": "O(Si)", "length_ang": 1.666, "bond_order": 0.69, "charge": -1.0, "hydrogen_bonds_accepted": 1}]}], "barrier": {"at_25_C_kJ_per_mol": {"ωB97M-V": 94.9, "PBE0-D3(BJ)": 85.7, "r²SCAN-D4": 63.8, "LC-ωPBE-D3(BJ)": 118.4, "ωB97M-V in C-PCM": 79.4}, "range_over_the_methods_kJ_per_mol": 54.6, "that_range_as_percent_of_ωB97M-V's_barrier": 58, "by_ωB97M-V_it_runs": "from the separate reactants to saddle 2", "its_parts_by_ωB97M-V_kJ_per_mol": {"energy_in_a_vacuum": -36.2, "the_continuum": 60.0, "zero_point_energy": 3.5, "thermal_enthalpy": -7.0, "minus_T_times_entropy": 74.4}, "the_same_rise_by_the_structures'_B3LYP-D4_kJ_per_mol": 91.8}, "rates": [{"celsius": 25, "barrier_by_ωB97M-V_kJ_per_mol": 94.9, "log10_of_the_rate_per_second_with_1_mol_per_L_of_etchant_with_its_parts_together": {"ωB97M-V": -3.8, "PBE0-D3(BJ)": -2.2, "r²SCAN-D4": 1.6, "LC-ωPBE-D3(BJ)": -7.9, "ωB97M-V in C-PCM": -1.1}}, {"celsius": 80, "barrier_by_ωB97M-V_kJ_per_mol": 108.2, "log10_of_the_rate_per_second_with_1_mol_per_L_of_etchant_with_its_parts_together": {"ωB97M-V": -3.1, "PBE0-D3(BJ)": -1.8, "r²SCAN-D4": 1.2, "LC-ωPBE-D3(BJ)": -6.6, "ωB97M-V in C-PCM": -0.8}}], "another_path": {"mechanism": "oxidation in several steps", "points": ["the reactants' complex", {"point": "saddle 3", "what": "Between the two ends of its descents, Si2–O6 forms, H22 moves from O6 to O9 and H24 moves from O9 to F8.", "unstable_mode_per_cm": "181i", "that_mode_mostly_changes": ["O9–H24", "O6–H22", "F8–H24", "O9–H22", "Si2–O6"], "free_energy_at_25_C_kJ_per_mol": {"ωB97M-V": 78.4, "PBE0-D3(BJ)": 79.0, "r²SCAN-D4": 66.7, "LC-ωPBE-D3(BJ)": 85.9, "ωB97M-V in C-PCM": 71.6}, "energy_without_thermal_terms_by_ωB97M-V_kJ_per_mol": 2.6, "centre": "Si2", "centre's_charge": 0.52, "centre's_neighbours": [{"atoms": "Si2–Si5", "group": "SiH₃, which leaves", "length_ang": 2.338, "bond_order": 0.97, "charge": 0.4}, {"atoms": "Si2–O1", "group": "OH", "length_ang": 1.733, "bond_order": 0.62, "charge": -0.94, "hydrogen_bonds_accepted": 0, "angle_from_the_leaving_atom": 99}, {"atoms": "Si2–Si3", "group": "SiH₃", "length_ang": 2.35, "bond_order": 0.96, "charge": 0.38, "angle_from_the_leaving_atom": 120}, {"atoms": "Si2–Si4", "group": "SiH₃", "length_ang": 2.354, "bond_order": 0.95, "charge": 0.35, "angle_from_the_leaving_atom": 113}, {"atoms": "Si2–O6", "group": "O(O)", "length_ang": 2.421, "bond_order": 0.16, "charge": -0.51, "hydrogen_bonds_accepted": 2, "angle_from_the_leaving_atom": 78}], "other_changing_bonds": [{"atoms": "O6–H22", "length_ang": 1.389, "bond_order": 0.28}, {"atoms": "F8–H24", "length_ang": 1.111, "bond_order": 0.44}, {"atoms": "O9–H22", "length_ang": 1.083, "bond_order": 0.57}, {"atoms": "O9–H24", "length_ang": 1.243, "bond_order": 0.39}]}, {"point": "intermediate 2", "what": "an adduct", "molecules": "Si₄H₁₁O₃⁻ + HF + 3 H₂O", "free_energy_at_25_C_kJ_per_mol": {"ωB97M-V": 69.6, "PBE0-D3(BJ)": 68.8, "r²SCAN-D4": 55.9, "LC-ωPBE-D3(BJ)": 85.1, "ωB97M-V in C-PCM": 59.0}, "energy_without_thermal_terms_by_ωB97M-V_kJ_per_mol": -11.7, "centre": "Si2", "centre's_charge": 0.73, "centre's_neighbours": [{"atoms": "Si2–Si5", "group": "SiH₃, which leaves", "length_ang": 2.37, "bond_order": 0.89, "charge": 0.29}, {"atoms": "Si2–O1", "group": "OH", "length_ang": 1.715, "bond_order": 0.66, "charge": -0.89, "hydrogen_bonds_accepted": 1, "angle_from_the_leaving_atom": 124}, {"atoms": "Si2–Si3", "group": "SiH₃", "length_ang": 2.479, "bond_order": 0.75, "charge": 0.16, "angle_from_the_leaving_atom": 90}, {"atoms": "Si2–Si4", "group": "SiH₃", "length_ang": 2.355, "bond_order": 0.92, "charge": 0.32, "angle_from_the_leaving_atom": 116}, {"atoms": "Si2–O6", "group": "O(O)", "length_ang": 1.873, "bond_order": 0.43, "charge": -0.55, "hydrogen_bonds_accepted": 1, "angle_from_the_leaving_atom": 86}]}, {"point": "saddle 4", "what": "Between the two ends of its descents, Si5–O6 forms, Si2–Si5 breaks, O6–O7 breaks and H27 moves from F8 to O7.", "unstable_mode_per_cm": "480i", "that_mode_mostly_changes": ["O6–O7", "Si5–O6"], "free_energy_at_25_C_kJ_per_mol": {"ωB97M-V": 98.0, "PBE0-D3(BJ)": 87.4, "r²SCAN-D4": 53.9, "LC-ωPBE-D3(BJ)": 128.5, "ωB97M-V in C-PCM": 83.8}, "energy_without_thermal_terms_by_ωB97M-V_kJ_per_mol": 23.4, "centre": "Si2", "centre's_charge": 0.82, "centre's_neighbours": [{"atoms": "Si2–Si5", "group": "SiH₃, which leaves", "length_ang": 2.436, "bond_order": 0.72, "charge": 0.31}, {"atoms": "Si2–O1", "group": "OH", "length_ang": 1.688, "bond_order": 0.7, "charge": -0.93, "hydrogen_bonds_accepted": 0, "angle_from_the_leaving_atom": 128}, {"atoms": "Si2–Si3", "group": "SiH₃", "length_ang": 2.358, "bond_order": 0.9, "charge": 0.28, "angle_from_the_leaving_atom": 115}, {"atoms": "Si2–Si4", "group": "SiH₃", "length_ang": 2.448, "bond_order": 0.78, "charge": 0.2, "angle_from_the_leaving_atom": 88}, {"atoms": "Si2–O6", "group": "O(O)", "length_ang": 1.793, "bond_order": 0.5, "charge": -0.57, "hydrogen_bonds_accepted": 1, "angle_from_the_leaving_atom": 73}], "other_changing_bonds": [{"atoms": "Si5–O6", "length_ang": 2.561, "bond_order": 0.15}, {"atoms": "O6–O7", "length_ang": 1.629, "bond_order": 0.79}, {"atoms": "O7–H27", "length_ang": 1.381, "bond_order": 0.28}, {"atoms": "F8–H27", "length_ang": 1.029, "bond_order": 0.54}]}, "the products' complex"], "barrier_at_25_C_kJ_per_mol": {"ωB97M-V": 98.0, "PBE0-D3(BJ)": 87.4, "r²SCAN-D4": 66.7, "LC-ωPBE-D3(BJ)": 128.5, "ωB97M-V in C-PCM": 83.8}}, "net_reaction": {"about": "That bond's reaction with the neutral reagent, between separate molecules in the continuum with no explicit water, each at 1 mol/L but for water, which is pure. The path's own products may differ from these, as by taking up water. Against eight measured equilibria, ωB97M-V's net reactions are 28 kJ/mol (109%) too favourable for the four in which HF replaces a borate's OH, and 6 (47%) off on average for the rest.", "smiles": "OO + O[Si]([SiH3])([SiH3])[SiH3] >> O + O[Si]([SiH3])([SiH3])O[SiH3]", "free_energy_at_25_C_kJ_per_mol": {"ωB97M-V": -517.2, "PBE0-D3(BJ)": -489.3, "r²SCAN-D4": -503.6, "LC-ωPBE-D3(BJ)": -505.8, "CCSD(T)": -525.8, "ωB97M-V in C-PCM": -519.5}, "energy_without_thermal_terms_by_ωB97M-V_kJ_per_mol": -532.8}, "other_saddles_or_held_points": {"about": "These are the structures' own B3LYP-D4 energies, with no thermal terms, above the reactants' complex. None is on the paths above.", "list": [{"between": ["the reactants' complex", "an adduct"], "is_a_saddle": true, "energy_kJ_per_mol": 37.3, "changing_bonds_ang": ["Si–F 2.20"]}, {"between": ["the reactants' complex", "the products' complex"], "is_a_saddle": true, "energy_kJ_per_mol": 81.3, "changing_bonds_ang": ["Si–Si 2.54", "Si–O 2.63", "O–O 1.64", "O–H 1.54", "F–H 0.98"]}, {"between": ["an intermediate with the bond broken and a new group on the centre", "an adduct"], "is_a_saddle": false, "energy_kJ_per_mol": 103.1, "changing_bonds_ang": ["Si–Si 4.62"]}]}, "starts_in_the_search": 8159, "series": ["Si–SiH₃, with OH or SiH₃ on the centre, in which what changes is the number of SiH₃ groups on the centre", "Si(OH)–SiH₃, with SiH₃ or GeH₃ on the centre, in which what changes is the number of GeH₃ groups on the centre", "M(OH) with three M′H₃ groups, one of which leaves, in which what changes is the elements M and M′", "Si(SiH₃)(OH)R–SiH₃, in which what changes is the group R on the centre", "Si(SiH₃)₂(OH)–SiH₃ with each etchant"], "structures_ang": {"the separate cluster": ["O 1.769 0.957 -0.796", "Si 0.400 0.199 -0.180", "Si 0.738 -2.098 -0.523", "Si 0.139 0.630 2.121", "Si -1.545 0.896 -1.312", "H 1.812 1.925 -0.749", "H 1.955 -2.570 0.191", "H -0.440 -2.839 0.001", "H 0.890 -2.403 -1.970", "H 1.317 0.153 2.893", "H -0.026 2.088 2.373", "H -1.073 -0.075 2.619", "H -1.761 2.358 -1.143", "H -2.724 0.178 -0.758", "H -1.449 0.602 -2.767"], "the reactants' complex": ["O -0.080 -0.600 0.907", "Si 1.281 0.329 0.623", "Si 1.589 1.689 2.512", "Si 3.185 -1.025 0.325", "Si 1.055 1.704 -1.276", "O -2.380 0.494 1.747", "O -2.372 1.655 0.891", "F -1.254 -1.687 -1.046", "O -2.498 0.570 -1.563", "O 0.553 -2.314 -2.858", "O -3.433 -1.947 0.546", "H -0.505 -1.075 0.121", "H 2.805 2.522 2.319", "H 0.423 2.590 2.716", "H 1.768 0.869 3.741", "H 3.061 -1.863 -0.900", "H 3.388 -1.932 1.487", "H 4.391 -0.166 0.179", "H 0.737 0.909 -2.490", "H 2.354 2.396 -1.501", "H 0.003 2.737 -1.095", "H -1.485 0.092 1.568", "H -2.473 1.264 -0.026", "H -2.032 -0.299 -1.439", "H -3.407 0.333 -1.802", "H -0.117 -2.079 -2.168", "H 1.406 -2.093 -2.457", "H -2.668 -1.975 -0.071", "H -3.296 -1.098 1.009"], "saddle 1": ["O 0.625 0.080 1.165", "Si 1.252 0.391 -0.368", "Si 3.201 -0.917 -0.478", "Si 1.875 2.656 -0.523", "Si -0.037 -0.142 -2.252", "O -1.826 -0.206 -1.217", "O -2.385 1.089 -0.891", "F -3.321 -0.495 2.402", "O -0.084 -2.530 1.525", "O -1.672 1.308 1.735", "O -2.454 -1.783 0.544", "H -0.206 0.565 1.424", "H 3.979 -0.839 0.790", "H 4.087 -0.459 -1.582", "H 2.881 -2.352 -0.718", "H 0.715 3.538 -0.213", "H 2.975 3.024 0.413", "H 2.330 2.974 -1.905", "H 1.261 -0.166 -3.105", "H -0.711 0.939 -3.026", "H -0.410 -1.571 -2.474", "H -2.169 -1.054 -0.258", "H 0.268 -1.608 1.446", "H 0.454 -3.059 0.916", "H -2.096 1.246 0.044", "H -1.724 2.119 2.262", "H -2.349 0.658 2.106", "H -2.862 -1.239 1.357", "H -1.593 -2.165 0.881"], "intermediate 1": ["O 0.635 0.167 1.195", "Si 1.224 0.428 -0.369", "Si 3.128 -0.942 -0.509", "Si 1.956 2.658 -0.565", "Si -0.111 -0.088 -2.224", "O -1.809 -0.178 -1.278", "O -2.330 1.129 -0.918", "F -3.380 -0.645 2.325", "O -0.040 -2.448 1.598", "O -1.751 1.272 1.760", "O -2.392 -1.854 0.545", "H -0.214 0.615 1.445", "H 3.861 -0.985 0.788", "H 4.078 -0.445 -1.542", "H 2.775 -2.346 -0.863", "H 0.863 3.604 -0.201", "H 3.119 2.973 0.314", "H 2.362 2.956 -1.967", "H 1.242 -0.099 -3.028", "H -0.708 1.003 -3.054", "H -0.418 -1.529 -2.501", "H -2.159 -1.168 -0.201", "H 0.303 -1.523 1.508", "H 0.539 -2.992 1.041", "H -2.098 1.222 0.040", "H -1.873 2.086 2.270", "H -2.411 0.604 2.102", "H -2.881 -1.302 1.379", "H -1.510 -2.173 0.907"], "saddle 2": ["O -1.235 0.858 0.539", "Si 0.156 1.419 -0.247", "Si 1.194 2.795 1.355", "Si -0.521 2.801 -2.033", "Si 1.919 0.013 -1.104", "O 0.788 -2.667 -0.745", "O 0.599 -1.109 -0.614", "F -1.384 -3.142 -1.550", "O -0.505 -0.709 2.690", "O 0.725 -3.013 1.888", "O -2.746 -0.858 -0.923", "H -1.788 0.219 0.015", "H 0.188 3.603 2.102", "H 1.954 2.002 2.361", "H 2.148 3.746 0.723", "H -1.399 2.046 -2.972", "H -1.298 3.988 -1.574", "H 0.642 3.304 -2.813", "H 2.988 -0.583 -0.239", "H 2.031 -0.467 -2.520", "H 2.657 1.368 -1.351", "H -0.388 -2.963 -1.186", "H -0.823 -0.149 1.940", "H 0.239 -2.205 2.196", "H -1.272 -0.815 3.272", "H 0.795 -2.893 0.234", "H 0.177 -3.763 2.166", "H -2.281 -1.698 -1.139", "H -3.559 -1.128 -0.471"], "the products' complex": ["O 0.449 -1.266 0.486", "Si 1.432 0.056 0.457", "Si 3.134 -0.177 -1.150", "Si 2.206 0.369 2.659", "Si -0.238 2.712 0.569", "O -3.253 0.006 -0.841", "O 0.546 1.382 -0.025", "F -0.219 -2.157 -1.727", "O -0.944 0.276 -2.438", "O -2.790 -2.774 -1.423", "O -1.959 -0.449 1.601", "H 0.178 -1.677 -0.418", "H 3.911 -1.425 -0.927", "H 2.558 -0.214 -2.521", "H 4.069 0.978 -1.066", "H 3.198 -0.688 2.989", "H 1.089 0.293 3.639", "H 2.869 1.694 2.796", "H -0.177 2.700 2.051", "H -1.645 2.681 0.114", "H 0.428 3.931 0.053", "H -2.847 -0.103 0.049", "H -0.397 0.814 -1.841", "H -0.655 -0.657 -2.253", "H -2.487 0.192 -1.431", "H -3.125 -1.874 -1.227", "H -1.821 -2.621 -1.547", "H -1.124 -0.846 1.261", "H -2.385 -1.154 2.111"], "saddle 3": ["O 1.190 -0.647 3.515", "Si 0.716 -0.376 1.870", "Si 0.298 -2.568 1.134", "Si -1.171 1.013 2.100", "Si 2.623 0.756 1.127", "O 0.147 0.083 -0.437", "O 0.870 -0.801 -1.341", "F -0.511 1.836 -3.797", "O 0.311 2.241 -1.629", "O -2.413 -0.483 -1.001", "O -1.026 -0.812 -3.402", "H 0.572 -1.155 4.060", "H -0.039 -3.385 2.340", "H -0.845 -2.708 0.196", "H 1.490 -3.219 0.525", "H -1.062 1.788 3.370", "H -2.432 0.224 2.191", "H -1.339 1.998 0.998", "H 2.292 2.160 0.763", "H 3.262 0.119 -0.053", "H 3.661 0.824 2.197", "H 0.243 1.318 -1.067", "H 0.246 -0.890 -2.103", "H -0.136 2.050 -2.773", "H -0.249 2.883 -1.166", "H -2.638 -1.322 -0.572", "H -1.478 -0.289 -0.706", "H -0.881 0.128 -3.652", "H -1.701 -0.766 -2.689"], "intermediate 2": ["O -0.179 -0.680 1.052", "Si -0.110 -0.813 -0.657", "Si -1.962 -2.446 -0.432", "Si 1.305 -2.404 -1.664", "Si -1.423 0.484 -2.144", "O 1.154 0.564 -0.779", "O 2.476 0.208 -0.255", "F 1.704 3.335 2.208", "O 0.252 2.792 0.414", "O -1.821 1.494 1.616", "O 1.929 0.647 2.382", "H 0.549 -0.204 1.505", "H -1.555 -3.719 0.255", "H -2.598 -2.921 -1.707", "H -3.121 -1.955 0.388", "H 0.498 -3.284 -2.562", "H 1.904 -3.315 -0.643", "H 2.437 -1.886 -2.488", "H -0.883 1.766 -2.685", "H -2.741 0.813 -1.524", "H -1.727 -0.380 -3.323", "H 0.645 1.998 -0.057", "H 2.393 0.386 0.715", "H 1.049 3.116 1.387", "H -0.573 2.435 0.838", "H -1.382 0.622 1.475", "H -2.638 1.452 1.094", "H 1.931 1.622 2.508", "H 2.487 0.273 3.080"], "saddle 4": ["O -0.071 1.678 0.803", "Si -0.245 1.086 -0.769", "Si 1.263 1.889 -2.394", "Si -1.964 2.774 -1.207", "Si -1.811 -0.595 -1.579", "O 0.504 -0.518 -0.485", "O 1.997 -0.575 0.164", "F 2.591 -2.899 -0.071", "O 1.217 0.048 2.665", "O -0.262 -2.070 3.435", "O -0.214 -2.860 0.832", "H 0.401 1.128 1.464", "H 0.623 1.806 -3.740", "H 2.566 1.169 -2.496", "H 1.587 3.332 -2.184", "H -3.295 2.466 -0.590", "H -1.606 4.133 -0.684", "H -2.253 2.980 -2.661", "H -2.570 0.060 -2.686", "H -1.383 -1.921 -2.106", "H -2.798 -0.860 -0.491", "H -0.307 -2.425 2.509", "H 1.792 -0.409 1.123", "H 0.678 -0.688 3.061", "H 1.843 0.338 3.344", "H -1.177 -1.849 3.667", "H 2.343 -1.906 0.027", "H 0.629 -3.318 0.669", "H -0.079 -1.994 0.381"]}, "run_times": ["search by a learned potential (OrbMol-v2) plus a model of solvation (29 atoms): 809 s on 32 vCPUs (AMD EPYC).", "convergence of saddles, with the descents to their ends, by B3LYP-D4 in C-PCM water, in PySCF, 8 runs (29 atoms): 71 to 2,369 s each on 8 vCPUs (AMD EPYC).", "relaxation of the lowest candidates by B3LYP-D4 in C-PCM water, in PySCF, 4 runs (29 atoms): 492 to 636 s each on 8 vCPUs (AMD EPYC, Intel Xeon).", "vibrations by B3LYP-D4 in C-PCM water, in PySCF, 8 runs (29 atoms): 580 to 957 s each on 32 vCPUs (AMD EPYC, Intel Xeon).", "def2-TZVPD single points in PySCF, in four functionals in SMD water, and in ωB97M-V also in C-PCM and a vacuum, 14 runs (3 to 29 atoms): 18 to 1,821 s each on 4 vCPUs (AMD EPYC, Intel Xeon).", "search by a learned potential (OrbMol-v2) plus a model of solvation, 3 runs (14 to 16 atoms): 21 to 355 s each on 16 vCPUs (AMD EPYC).", "relaxation of the lowest candidates by B3LYP-D4 in C-PCM water, in PySCF, 5 runs (3 to 16 atoms): 17 to 224 s each on 4 vCPUs (AMD EPYC).", "vibrations by B3LYP-D4 in C-PCM water, in PySCF, 2 runs (15 to 16 atoms): 125 to 168 s each on 16 vCPUs (AMD EPYC, Intel Xeon).", "vibrations by B3LYP-D4 in C-PCM water, in PySCF, 3 runs (3 to 14 atoms): 7 to 247 s each on 4 vCPUs (AMD EPYC).", "search by a learned potential (OrbMol-v2) plus a model of solvation, 2 runs (3 to 4 atoms): 10 to 60 s each on 4 vCPUs (AMD EPYC)."]}